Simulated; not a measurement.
{"formula": "NaPbCrF6", "space_group": "P-31c", "property": "electric field gradients and quadrupole couplings", "method": {"name": "r²SCAN+U (U = 1 eV on Cr)", "program": "dft", "known_error": "In our tests on 74 crystals, none a known magnet or with a U, 83 quadrupole couplings lay typically 10% from the measured ones, but small ones can be far off, and in four salts with nearly degenerate d orbitals Fe's Mössbauer splittings were mostly 1.6 to 3 times too large."}, "notes": ["The gradients are for atoms at rest. Vzz is the tensor's principal value of largest size. A coupling is the size of eQVzz/h, for the isotope's tabulated quadrupole moment Q (Stone, IAEA, INDC(NDS)-0833, 2021).", "Spin–orbit coupling is left out, which can move the gradients at and beside Pb. In our tests it moved some heavy elements' by next to nothing, and Bi's in Bi₂Se₃ by over half.", "We haven't compared a gradient at Pb with measurement, so the known error doesn't cover it.", "The gradients are those of the magnetic state, whose order, uneven filling of the orbitals or slight distortion can give a site a gradient or an asymmetry that the structure's symmetry forbids. Where it makes a site's atoms differ, the largest is given. An NQR line leaves out the hyperfine field of that order, which would split it.", "The remaining notes are on the crystal's structure and ground state.", "In our tests on five chlorides and bromides, the gap in r²SCAN with a U was up to 1.5 eV too narrow. We have tested no fluoride, whose gap may be several eV too narrow.", "With spin–orbit coupling a gap in r²SCAN+U is usually too narrow, so it needn't be nearer the real one than the gap without.", "r²SCAN+U can choose the wrong magnetic order, or give one to a crystal that really has none."], "caution": "The crystal's structure or ground state is in some doubt; see the notes after the results.", "values": {"sites": {"Na": {"Vzz_1e21_V_per_m2": 0.67, "asymmetry": 0.0, "Vzz_axis": "along c", "isotope": "23Na", "quadrupole_coupling_size_MHz": 1.68, "highest_NQR_line_MHz": 0.838}, "Pb": {"Vzz_1e21_V_per_m2": -1.8, "asymmetry": 0.0}, "Cr": {"Vzz_1e21_V_per_m2": 0.136, "asymmetry": 0.0, "isotope": "53Cr", "quadrupole_coupling_size_MHz": 0.493, "highest_NQR_line_MHz": 0.246}, "F": {"Vzz_1e21_V_per_m2": 8.42, "asymmetry": 0.32}}}, "structure": {"cell": {"a": 5.546, "c": 10.08}, "sites": [["Na", "2c", "1/3", "2/3", 0.25], ["Pb", "2b", 0, 0, 0], ["Cr", "2d", "2/3", "1/3", 0.25], ["F", "12i", 0.0457, 0.3842, 0.6422]], "relaxed_in": "r²SCAN+U (U = 1 eV on Cr)", "starting_structure": "a calculated one from the Alexandria database"}, "ground_state": {"method": "r²SCAN+U", "program": "dft", "energy_above_hull_meV_per_atom": 13, "magnetic_order": "ferromagnetic", "kind_of_order_is_decided_in_this_method": false}, "notes_on_the_results": {"notes": ["The remaining notes are on the crystal's structure and ground state.", "The magnetic order is undecided, since the lowest states are too close to rank with confidence.", "The gap depends on the order: in r²SCAN+U and on the same k-points, another state, with opposed spins and no net moment, has a gap that is 0.29 eV wider."]}, "run_times": {"this_property": ["r²SCAN+U single point with electric field gradients (18 atoms, 196 k-points, spin-polarised): 22 s on 16 vCPUs (Intel Xeon)."]}}